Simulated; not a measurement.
{"formula": "BiScO4", "space_group": "Cmmm", "property": "surface energy and band edges", "of": {"face": "(3 1 1)", "termination": "O, with O at 0.40 Å and BiSc at 0.55 Å beneath it as cut"}, "method": {"name": "r²SCAN on a slab, with HSE06 for the band edges that are marked so", "program": "dft", "known_error": "In our tests on ten faces, ionisation energies were on average 0.4 eV off in HSE06 and 0.8 in r²SCAN, and up to 1.1 and 1.7 too low (MgO), and seven faces' affinities 0.3 and 0.4 eV off on average, and up to 0.9 and 1.2; the surface energy is untested."}, "notes": ["The band edges are the crystal's own, and leave out the face's states in the gap.", "The cut breaks 9.3 Bi–O (2.06 to 2.13 Å) and 4.6 Sc–O (2.10 Å) bonds per nm², for the two new faces together.", "The slab is bare and stoichiometric. A learned potential (PET-OMat) chose its cut and starting positions, from which r²SCAN relaxed it, with its middle held. A reconstruction may have been missed."], "caution": "Some of these results are doubtful; see the notes after them.", "structure": {"cell": {"a": 6.735, "b": 6.992, "c": 3.282}, "sites": [["Bi", "2a", 0, 0, 0], ["Sc", "2c", 0.5, 0, 0.5], ["O", "4g", 0.3059, 0, 0], ["O", "4j", 0, 0.1952, 0.5]], "relaxed_in": "r²SCAN", "starting_structure": "a calculated one from the Alexandria database", "slab": {"atoms": 54, "thickness_A": 16.1, "surface_cell": {"a": 5.86, "b": 7.72, "gamma": 72.4}}}, "values": {"surface_energy_J_per_m2": 0.86, "ionisation_energy_eV": 6.42, "electron_affinity_eV": 5.68, "ionisation_energy_hse06_eV": 7.3, "electron_affinity_hse06_eV": 5.55, "gap_at_face_eV": 0.21, "filled_surface_states_above_valence_top_eV": 0.53, "tensile_surface_stress_averaged_over_directions_N_per_m": -0.3, "outer_atoms_move_out_from_slab_middle_A": {"O": 0.21}}, "ground_state": {"method": "r²SCAN", "program": "dft", "energy_above_hull_meV_per_atom": 22, "magnetic_order": "none"}, "notes_on_the_results": {"notes": ["Relaxing forms new O–O bonds of 1.47 Å.", "It moves O atoms by up to 1.5 Å, so the values are of a face that has rearranged, and may no longer end as it was cut.", "The values leave out spin–orbit coupling, which takes the crystal's gap from 0.74 to 0.78 eV, and can move both band edges.", "The remaining notes are on the crystal's structure and ground state.", "At its size, the gap in r²SCAN is typically 20 to 40% too narrow, by our tests, and can be under half the real one."]}, "run_times": {"this_property": ["The learned potential PET-OMat, first guess at the structure, which DFT may not use (6 atoms): 12 s on 4 vCPUs (Intel Xeon).", "The learned potential PET-OMat, screening and relaxations of candidate slabs, 3 runs (at most 128 atoms): from 46 s (1 face) to 4.8 min (13 faces) on 16 vCPUs (AMD EPYC), summing to 7.1 min.", "r²SCAN relaxation in a fixed cell, 7 runs (cell with vacuum): from 16 s (24 atoms, 28 k-points, 7 steps) to 33 s (42 atoms, 66 k-points, 4 steps) on 16 vCPUs (AMD EPYC), summing to 3.0 min.", "r²SCAN single point, 5 runs: from 10 s (6 atoms, 450 k-points) to 28 s (24 atoms, 45 k-points, cell with vacuum) on 4 vCPUs (AMD EPYC), summing to 95 s.", "r²SCAN single point, 7 runs: from 12 s (36 atoms, 9 k-points, cell with vacuum) to 58 s (42 atoms, 136 k-points, cell with vacuum) on 16 vCPUs (AMD EPYC), summing to 3.2 min.", "r²SCAN single point with band energies, 2 runs (cell with vacuum): 27 s (36 atoms, 45 k-points, bands at 28 k-points) and 51 s (54 atoms, 20 k-points, bands at 29 k-points) on 16 vCPUs (AMD EPYC).", "r²SCAN single point with band energies (6 atoms, 216 k-points, bands at 1 k-point): 4 s on 4 vCPUs (AMD EPYC).", "HSE06 single point with band energies (6 atoms, 216 k-points, bands at 1 k-point): 12 s on 16 vCPUs (AMD EPYC).", "HSE06 single point, 3 runs (cell with vacuum): from 1.7 min (24 atoms, 15 k-points) to 17 min (36 atoms, 9 k-points) on 16 vCPUs (AMD EPYC), summing to 23 min.", "Together these used 10 vCPU-hours.", "These runs were for 3 cuts of its faces together."]}}